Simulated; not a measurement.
{"formula": "K2SeBr6", "space_group": "P4/mnc", "property": "point defect", "of": {"defect": "O on Br's site", "site": ["Br", "4e", 0, 0, 0.2403]}, "method": {"name": "DD-RSH-CAM supercell at one k-point, with the atoms held where r²SCAN+rVV10 left them after a search in PBEsol, and corrected for its size", "program": "VASP 6.6.1, with our DFT code for the band gap and the permittivities, our DFT code for the step to the valence-band top, and pydefect 0.10.1 for the correction", "known_error": "Four deep acceptors' levels were 0.4 to 1.2 eV deeper than measured. Any check of this hybrid's levels against measurement, here or in the notes, used r²SCAN's step from the supercell's highest filled level to the valence-band top. None was repeated with the hybrid's own step, which is used here. That step is calculated in our DFT code, and is taken to be the same in VASP."}, "notes": ["Charges from +1 to −1 were calculated, in a supercell of 54 atoms whose images lie 10.1 Å apart. There, at one mean-value k-point, away from Γ, VASP relaxed twelve defect structures with PBEsol, and then, with r²SCAN+rVV10, the best at each charge that the defect held. A relaxation stops, often at its first step in the second functional, once it is predicted to gain under 4 meV more in the first or 8 meV in the second, and that gain is counted. One that runs out of steps may have up to 50 meV left. The size correction (after Kumagai and Oba) uses a static permittivity of 7.9 to 10.6 by axis. Of two sites it is on the one that is lowest at a charge of −1, by 0.00 eV in PBEsol. Its other charges were started only there, and on another site its levels may differ.", "The remaining notes are on the crystal's structure and ground state.", "The gap of a halide in r²SCAN+rVV10 is typically 25 to 35% too narrow, by our tests."], "caution": "Some of these results are doubtful; see the notes after them.", "structure": {"cell": {"a": 7.163, "c": 10.763}, "sites": [["K", "4d", 0, 0.5, 0.25], ["Se", "2a", 0, 0, 0], ["Br", "4e", 0, 0, 0.2403], ["Br", "8h", 0.2053, 0.2957, 0]], "relaxed_in": "r²SCAN+rVV10", "starting_structure": "a calculated one from the Materials Cloud three-dimensional crystals database, as copied in the data set Massive Atomic Diversity"}, "values": {"host_band_gap_eV": 3.21, "stable_charges": [1, -1], "transition_levels": [{"charges": "+1/-1", "above_valence_band_eV": 1.25, "below_conduction_band_eV": 1.96}]}, "ground_state": {"method": "r²SCAN+rVV10", "program": "our DFT code", "energy_above_hull_meV_per_atom": 0, "magnetic_order": "none"}, "notes_on_the_results": {"notes": ["VASP then ran DD-RSH-CAM on four of the defect's structures and on the perfect cell, with the atoms held. Those are the states that were stable in r²SCAN or might become so, and the hybrid hasn't tested any other charge. The valence-band top is the perfect cell's highest level, moved by DD-RSH-CAM's own step from its k-point to the true top, and the gap of 3.2 eV is DD-RSH-CAM's by our DFT code. The step from the perfect cell's highest filled level to the valence-band top is 0.18 eV, by two DD-RSH-CAM runs in our DFT code on r²SCAN+rVV10's structures: the perfect supercell at its one k-point, and the crystal's own cell on a k-mesh. Having only one k-point shifts that level, usually downwards through the exact exchange, and counting the step from it cancels that error. DD-RSH-CAM's share of exact exchange falls from 100% at short range to 22% at long range, which is the inverse of the crystal's electronic permittivity, and is half way between at 0.4 Å.", "As the Fermi level rises through the gap, the defect's charge goes from +1 to −1. (+1/−1) lies 1.25 eV above the valence-band top and 1.96 eV below the conduction-band bottom. It takes more than one electron at once (negative U), and there the charge 0 lies 0.13 eV higher.", "Counting from the valence-band top, the study from r²SCAN+rVV10's energies, in HSE06's gap of 2.5 eV, has (+1/0) unsettled at 0.22 eV; (0/−1) at 1.17 eV. That puts (0/−1) 1.30 eV below HSE06's conduction-band bottom. That study's energy at a charge of 0 isn't plain r²SCAN's, whose self-interaction tends to spread a carrier. The trapped hole's energy is taken from its orbital, as calculated in the same structure without that carrier.", "At a charge of −1, it has 1 Se at 1.67 Å and 2 K at 3.01 to 3.03 Å, where Br had 1 Se at 2.59 Å and 4 K at 3.58 Å (of which 2 K are now 3.85 to 3.96 Å away), and lies 0.5 Å off the site. At a charge of +1, it has 1 Se at 1.72 Å and 2 K at 2.98 to 3.23 Å, where Br had 1 Se at 2.59 Å and 4 K at 3.58 Å (of which 2 K are now 5.50 to 5.81 Å away), and lies 2.5 Å off the site, and one Br atom has moved 3.1 Å towards the defect's site, and two Br have formed a bond of 2.47 Å.", "At a charge of −1, DD-RSH-CAM leaves a force of 2.5 eV/Å, net of any in the perfect cell, on an atom, so that state might gain up to some tenths of an eV by relaxing. With self-interaction taken out, the study in r²SCAN traps a hole 1.17 eV from the valence-band top, at a charge of 0. Methods can differ by half an eV or more on such a carrier, even on one structure.", "At a charge of +1, 0 and −1 at least one starting structure didn't settle, or rearranged the whole cell, and is left out.", "At a charge of +1 it has moved so far that it is really an interstitial beside a vacancy. Only the nearest neighbours are listed, so longer bonds may be left out.", "Another form of this crystal is 2 meV per atom lower, so this one may be unstable to a distortion that this supercell can't hold."]}, "run_times": {"this_property": ["Our DFT code, r²SCAN DFPT permittivity and Born charges with their ground state (18 atoms, 36 k-points, further k-points of its own for the field's response): 22 s on 16 vCPUs (AMD EPYC).", "Our DFT code, RPA@r²SCAN dielectric matrix at one q-point with its ground state (18 atoms, 2 k-points, 2,304 empty bands, 100 eV screening cutoff): 3.1 min on 16 vCPUs (Intel Xeon).", "Our DFT code, DD-RSH-CAM single point (18 atoms, 32 k-points): 93 s on 32 vCPUs (Intel Xeon).", "Our DFT code, r²SCAN single point, 2 runs (18 atoms): 12 s (36 k-points) and 15 s (72 k-points) on 4 vCPUs (AMD EPYC).", "Our DFT code, r²SCAN single point with band energies (18 atoms, 36 k-points, bands at 30 k-points): 11 s on 16 vCPUs (AMD EPYC).", "Our DFT code, r²SCAN single point with band energies (18 atoms, 36 k-points, bands at 13 k-points): 17 s on 4 vCPUs (AMD EPYC).", "Our DFT code, HSE06 single point (18 atoms, 32 k-points): 50 s on 32 vCPUs (Intel Xeon).", "Our DFT code, r²SCAN single point with band energies (18 atoms, 32 k-points, bands at 4 k-points): 13 s on 4 vCPUs (Intel Xeon).", "Our DFT code, r²SCAN DFPT Γ-point phonons, permittivity and Born charges with their ground state (18 atoms, 36 k-points, further k-points of its own for the field's response): 88 s on 16 vCPUs (Intel Xeon).", "pydefect, finite-size charge corrections, 26 runs: 2 to 5 s each on 4 vCPUs (AMD EPYC), summing to 76 s.", "Our DFT code, DD-RSH-CAM single point of the perfect supercell for the step to the valence-band top (54 atoms, 1 k-point): 39 s on 16 vCPUs (Intel Xeon).", "Our DFT code, DD-RSH-CAM single point with band edges for the step to the valence-band top (18 atoms, 48 k-points): 41 s on 16 vCPUs (Intel Xeon).", "Its runs, timed or not, include those on the perfect crystal, and the semilocal search for the defect's structures."]}}